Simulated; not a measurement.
{"formula": "YNi4Si", "space_group": "Cmmm", "property": "Bader charges", "method": {"name": "r²SCAN, with Bader's analysis of the density", "program": "our DFT code", "known_error": "In our tests on over 100 crystals, our DFT code's and VASP's mean charges of an element differed by 0.01 e in the median, and by about 0.3 e at most, in perchlorates, where our DFT code's match a calculation with all the electrons."}, "notes": ["A Bader charge is not an oxidation state: in a salt it's usually smaller, and in an alloy it also counts how the atoms share the space.", "Our own script averages the atoms' charges, and gives any maximum of the density on a bond between two like atoms of a non-metal or metalloid to those atoms.", "Electrons between the atoms, as in an electride, count as an atom's unless the density has a maximum there."], "values": {"mean_charges_e": {"Y": 1.73, "Ni": -0.45, "Si": 0.06}, "mean_basin_volumes_Å3": {"Y": 13.9, "Ni": 13.1, "Si": 13.4}}, "structure": {"cell": {"a": 5.028, "b": 8.115, "c": 3.912}, "sites": [["Y", "2a", 0, 0, 0], ["Ni", "4f", 0.25, 0.25, 0.5], ["Ni", "4i", 0, 0.3416, 0], ["Si", "2c", 0.5, 0, 0.5]], "relaxed_in": "r²SCAN", "starting_structure": "a calculated one from the Materials Project"}, "ground_state": {"method": "r²SCAN", "program": "our DFT code", "energy_above_hull_meV_per_atom": 0, "magnetic_order": "none"}, "run_times": {"this_property": ["Our DFT code, r²SCAN single point with Bader charges (6 atoms, 1,080 k-points): 20 s on 4 vCPUs (AMD EPYC)."]}}